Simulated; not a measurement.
{"what": "The passage of one Ar atom from the gas through graphene with a 16-atom hole (four rings, fused as in pyrene) whose 10 rim atoms each carry one F.", "series": ["Gases through graphene with a 16-atom hole (four rings, fused as in pyrene) whose 10 rim atoms each carry one F (the gas changes)", "Ar through openings in graphene (the opening changes)"], "method": "Plane-wave PAW DFT in VASP 6.6.1, with Gaussian smearing of 0.05 eV, and a correction of the energy for the cell's dipole. Structures, and every value that names no other method, are from r²SCAN+rVV10 on a shifted 2×2 k-mesh, at its own lattice constant. Structures, paths and vibrations are on quicker settings (450 eV, coarser grids and softer datasets), and the values under energies are single points at 500 eV. At each minimum and top the next lower total moment was tried too. So was the next higher, if the free guest and the empty sheet have that much, if moments were opposed, or if the gap for turning a spin was under 1.2 eV. Where a low-lying state had two or more unpaired electrons on separate atoms, one start with those opposed was tried as well. The values of HSE06+D3(BJ), rev-vdW-DF2, RPBE+D3(0) are single points at those structures, from r²SCAN+rVV10's lowest spin state and any of another total within 0.4 eV, and not their own minima or saddles. D3 is added by the library dftd3, with no three-body term. Each value under energies includes the change that r²SCAN+rVV10 gave on a shifted 4×4 k-mesh. The periodic cell is neutral, with one guest, and the sheet free-standing, with no substrate or field. Spin is collinear, with no spin–orbit coupling. Energies are static, with no zero-point or thermal terms, except where they say so.", "search": "The learned potential PET-MAD-S 1.6 proposed the structures. It relaxed the gas from 36 random places and turns within the sheet, each at a fixed height and within 3.1 Å of the defect's middle, and from ten above it. From 1 of the lowest of those in which the gas and the sheet stayed whole, it pulled the gas out to both sides, which gave 1 whole way through. r²SCAN+rVV10 followed the lowest from end to end, by our own optimiser: each image was relaxed across the path, with a spring to its proposed place, and the saddles of any highest humps were then converged with no spring. A saddle's order was tested only in the gas's own vibrations. Minima were relaxed in r²SCAN+rVV10 with every atom free and the cell fixed. No way was tried on which the gas comes out in pieces or changes atoms with the sheet, and reactions weren't searched for, so a lower route or minimum may exist.", "lab_check": "This kind missed four of its five marks against measurements, in r²SCAN+rVV10, one of them only for want of two rates. The barriers out of bilayer silica's cage for Ar, Kr and Xe are 1% under, 11% over and 22% over those that we infer from release temperatures on Ru (Zhong et al., Adv. Funct. Mater. 29, 1806583), so their rise from Ar to Xe is 57% too steep. Ten wells on graphene are 19% deeper in all than values scaled from graphite's, and neon's twice as deep. Three wells' heights are within 4%. Of twelve measured limits on rates through perfect sheets, ten are met, and for two we have no rate. We found no measured barrier for a known vacancy, boundary or hole, so those are unchecked.", "known_errors": "The search can miss a lower path or minimum. Eight random cases were searched again, harder and from another seed: seven gave the same within 2 meV, and one a top 16% higher. In cells 1.8 times as large, three cases on graphene and h-BN had tops and wells within 7%. The other functionals are at the main one's lattice constant, so part of their spread is strain. In graphene and h-BN, RPBE gains about 0.8 eV for each Å by which the sheet's bonds lengthen in all, which can be most of a low barrier, and rev-vdW-DF2 a third of that. On the chalcogenides that turns the relaxations' noise into up to 0.01 eV, or all of helium's well. ", "definitions": "Energies count from the free, relaxed gas and the empty sheet, unless they say otherwise. The path runs from above the sheet to below it. A height is that of the gas's centre of mass over the sheet's middle plane, as that lies about the opening. A well is a minimum in which the gas is whole, and none of its atoms lies within 1.2 times their covalent radii's sum of one of the sheet's. A minimum that fails that test counts as bonded, but for a noble gas's. The energy that is simply called the well's is that of the lowest before the path's first hump, or where the faces are alike, of any deeper one after its last, whose mirror image would come first. One within the opening is any between the first and last humps, and can lie outside the sheet. The contacts are the shortest, and the tightest for the atoms' covalent radii, and needn't be whole shells. An element's widening is the mean move, away from the gas and within the sheet's plane, of its atom that is nearest to the gas and any up to 0.3 Å further.", "empty_sheet": {"cell": "C112F10", "lattice_constant_A": 2.456, "faces_are_alike": true, "widest_straight_channel_radius_to_the_nuclei_A": 2.82, "buckling_A": 1.07, "cell_moment_muB": {"HSE06+D3(BJ)": 0.95, "rev-vdW-DF2": 0.0, "RPBE+D3(0)": 0.02}, "about_the_moments": "On so coarse a k-mesh a hybrid can give a sheet with little or no gap a false moment.", "about": "This is the lowest form that was found from starts near the plain cut. One whose atoms have hopped to other sites could be lower.", "largest_move_as_the_opening_relaxed_A": 1.67}, "free_gas": {"moment_muB": 0}, "outcome": "In r²SCAN+rVV10 the top lies under the free gas, so it's a barrier only to a molecule that has settled in a well.", "energies": {"top_over_the_free_gas_eV": {"r²SCAN+rVV10": -0.088, "HSE06+D3(BJ)": -0.02, "rev-vdW-DF2": -0.037, "RPBE+D3(0)": 0.016}, "well_over_the_free_gas_eV": {"r²SCAN+rVV10": -0.137, "HSE06+D3(BJ)": -0.087, "rev-vdW-DF2": -0.103, "RPBE+D3(0)": -0.073}, "top_over_the_well_eV": {"r²SCAN+rVV10": 0.049, "HSE06+D3(BJ)": 0.067, "rev-vdW-DF2": 0.065, "RPBE+D3(0)": 0.09}}, "the_gas's_vibrations_per_cm": {"about": "Harmonic, with the sheet held still, and negative where imaginary. Those under about 100 are within the noise.", "at_the_top": [38, 111], "along_the_path": 70}, "what_zero_point_energy_would_add_to_the_top_eV": 0.01, "well_before_the_top": {"height_A": 1.14, "from_the_axis_A": 0.76, "closest_contacts_A": ["Ar to F 3.14", "Ar to F 3.14", "Ar to F 3.14", "Ar to F 3.38", "Ar to F 3.38", "Ar to F 3.41"], "bader_charge_e": 0.01, "largest_move_of_a_sheet_atom_A": 0.02, "cell_moment_muB": {"HSE06+D3(BJ)": 0.95, "rev-vdW-DF2": 0.0, "RPBE+D3(0)": 0.01}, "about_the_moments": "On so coarse a k-mesh a hybrid can give a sheet with little or no gap a false moment."}, "top_of_the_path": {"height_A": 0.01, "from_the_axis_A": 0.01, "closest_contacts_A": ["Ar to F 2.97", "Ar to F 2.97", "Ar to F 2.99", "Ar to F 2.99"], "bader_charge_e": 0.02, "widening_A": {"F": 0.02}, "largest_move_of_a_sheet_atom_A": 0.05, "cell_moment_muB": {"HSE06+D3(BJ)": 0.94, "rev-vdW-DF2": 0.0, "RPBE+D3(0)": 0.01}, "about_the_moments": "On so coarse a k-mesh a hybrid can give a sheet with little or no gap a false moment.", "energy_of_deforming_the_sheet_alone_eV": 0.0}, "path": {"about": "In r²SCAN+rVV10 on the quicker settings and the coarser mesh, with the smearing's entropy. Here energies count from the first image, in which the gas is already near the sheet, at about -0.03 eV from the free gas. The images include the saddles that were climbed. The others are only roughly relaxed, on springs, and can lie a few per cent over those. Of two humps that mirror each other only one was climbed.", "images_height_A": [4.01, 3.48, 2.95, 2.42, 1.9, 1.38, 0.87, 0.42, 0.01, -0.45, -0.86, -1.38, -1.91, -2.43, -2.95, -3.48, -4.01], "images_eV": [0.0, -0.01, -0.03, -0.06, -0.09, -0.1, -0.1, -0.07, -0.06, -0.07, -0.1, -0.1, -0.08, -0.06, -0.03, -0.01, 0.0], "images_cell_moment_muB": [0.2, 0.2, 0.2, 0.2, 0.2, 0.2, 0.2, 0.2, 0.4, 0.2, 0.2, 0.2, 0.2, 0.2, 0.2, 0.2, 0.2], "saddles": [{"height_A": 0.01, "eV": -0.06}]}, "structures": {"about": "Cartesian positions in Å, from r²SCAN+rVV10, of the guest and then of 30 of the sheet's atoms about its way.", "cell": [[19.648, 0.0, 0.0], [-9.824, 17.016, 0.0], [0.0, 0.0, 14.0]], "empty": ["C -1.84 4.01 0.53", "C 1.84 -4.02 -0.53", "C 3.05 -4.62 -0.24", "C -0.60 4.66 0.37", "C 0.64 4.01 0.43", "C 4.38 -2.53 0.04", "C 4.40 0.42 -0.53", "C 5.53 -0.33 -0.24", "C 3.15 2.56 -0.45", "C 4.34 1.81 -0.38", "C 1.83 4.61 0.08", "C 3.08 3.89 -0.09", "C -4.40 -0.41 0.53", "C -3.08 -3.89 0.08", "C -1.83 -4.61 -0.08", "C -4.34 -1.81 0.37", "C -3.15 -2.56 0.44", "C -4.38 2.53 -0.05", "C -0.64 -4.01 -0.44", "C 0.60 -4.66 -0.37", "F -0.66 -2.74 -0.89", "F -2.04 -1.94 0.89", "F -3.31 0.21 1.01", "F -3.34 1.93 -0.65", "F -1.84 2.76 1.00", "F 0.66 2.74 0.88", "F 2.05 1.94 -0.90", "F 3.31 -0.21 -1.01", "F 3.34 -1.93 0.64", "F 1.84 -2.76 -1.01"], "well_before_the_top": ["Ar 0.66 -0.38 1.15", "C -1.84 4.02 0.53", "C 1.84 -4.01 -0.52", "C 3.05 -4.62 -0.23", "C -0.60 4.66 0.37", "C 0.64 4.01 0.45", "C 4.38 -2.53 0.05", "C 4.39 0.41 -0.52", "C 5.53 -0.34 -0.23", "C 3.15 2.56 -0.43", "C 4.34 1.81 -0.36", "C 1.83 4.61 0.08", "C 3.08 3.89 -0.08", "C -4.40 -0.42 0.53", "C -3.08 -3.89 0.09", "C -1.83 -4.61 -0.07", "C -4.34 -1.81 0.37", "C -3.15 -2.56 0.45", "C -4.38 2.53 -0.05", "C -0.64 -4.00 -0.43", "C 0.60 -4.66 -0.36", "F -0.66 -2.74 -0.87", "F -2.05 -1.95 0.90", "F -3.31 0.21 1.01", "F -3.34 1.93 -0.64", "F -1.83 2.76 1.01", "F 0.66 2.75 0.90", "F 2.04 1.94 -0.88", "F 3.31 -0.21 -1.00", "F 3.34 -1.93 0.66", "F 1.84 -2.76 -1.00"], "top_of_the_path": ["Ar 0.01 -0.01 0.01", "C -1.83 4.02 0.54", "C 1.83 -4.02 -0.54", "C 3.05 -4.62 -0.24", "C -0.60 4.67 0.38", "C 0.65 4.02 0.46", "C 4.38 -2.53 0.04", "C 4.39 0.42 -0.52", "C 5.53 -0.33 -0.23", "C 3.15 2.57 -0.43", "C 4.34 1.81 -0.36", "C 1.84 4.62 0.09", "C 3.08 3.90 -0.07", "C -4.40 -0.42 0.53", "C -3.08 -3.90 0.07", "C -1.84 -4.62 -0.09", "C -4.34 -1.81 0.36", "C -3.15 -2.57 0.43", "C -4.38 2.53 -0.04", "C -0.65 -4.02 -0.46", "C 0.60 -4.67 -0.38", "F -0.68 -2.76 -0.92", "F -2.05 -1.96 0.89", "F -3.31 0.20 1.01", "F -3.33 1.93 -0.64", "F -1.83 2.76 1.02", "F 0.68 2.76 0.92", "F 2.05 1.96 -0.89", "F 3.30 -0.20 -1.00", "F 3.33 -1.93 0.64", "F 1.83 -2.76 -1.02"]}, "run_times": ["r²SCAN+rVV10 relaxations of the perfect sheet's unit in VASP, at eight lattice constants (2 atoms): 292 s on 8 vCPUs (AMD EPYC).", "starting structures, relaxed by the learned potential PET-MAD-S 1.6, 2 runs (122 atoms): 149 to 703 s each on 4 vCPUs (AMD EPYC).", "r²SCAN+rVV10 relaxation in VASP, with any trials of other spin states, 11 runs (122 to 123 atoms): 3,727 to 25,558 s each on 16 vCPUs (AMD EPYC, Intel Xeon).", "a search for resting places and paths, by the learned potential PET-MAD-S 1.6 (123 atoms): 335 s on 8 vCPUs (Intel Xeon).", "r²SCAN+rVV10 relaxation of one image across its path, in VASP, 17 runs (123 atoms): 1,067 to 2,842 s each on 16 vCPUs (AMD EPYC, Intel Xeon).", "r²SCAN+rVV10 search for a saddle in VASP, with the guest's vibrations and any trials of other spin states there (123 atoms): 8,040 s on 16 vCPUs (Intel Xeon).", "single points in VASP, with any trials of other spin states, by r²SCAN+rVV10, rev-vdW-DF2, RPBE+D3(0), 3 runs (122 to 123 atoms): 36,134 to 39,121 s each on 16 vCPUs (AMD EPYC).", "single points in VASP, with any trials of other spin states, by r²SCAN+rVV10, HSE06+D3(BJ), 3 runs (122 to 123 atoms): 32,765 to 37,963 s each on 32 vCPUs (AMD EPYC, Intel Xeon).", "single points in VASP, with any trials of other spin states, by r²SCAN+rVV10 (122 atoms): 12,858 s on 16 vCPUs (AMD EPYC).", "single points in VASP, with any trials of other spin states, by r²SCAN+rVV10, rev-vdW-DF2, RPBE+D3(0) (1 atoms): 401 s on 8 vCPUs (AMD EPYC).", "single points in VASP, with any trials of other spin states, by r²SCAN+rVV10, HSE06+D3(BJ) (1 atoms): 309 s on 8 vCPUs (AMD EPYC).", "single points in VASP, with any trials of other spin states, by r²SCAN+rVV10 (1 atoms): 88 s on 8 vCPUs (AMD EPYC)."]}